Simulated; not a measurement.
{"formula": "Ba3FeF9", "space_group": "Pnma", "property": "relaxed structure and formation energy", "method": {"name": "r²SCAN+U (U = 2.5 eV on Fe)", "program": "dft", "known_error": "On oxides and halides with a U in our tests, it missed measured formation enthalpies by 0.03 eV per atom and volumes by 1% on average. Its competing phases and elements may have used any of our builds. Put on one zero, their energies agreed within 0.13 meV per atom in nine of ten, but about one magnetic run in fifty ended in another state."}, "notes": ["A learned potential took the relaxation's first steps, and DFT finished it. No distortion of lower symmetry was looked for, except any that an order of spins or orbitals brings, so the crystal may be unstable against one.", "The hull is built from a list of measured and predicted phases of these elements, in the same method. Most of those were relaxed by a learned potential and then loosely by DFT, which in a few left the potential's cell as it was.", "The energies of the metals with a U, and of O₂, F₂ and Cl₂, each have a shift that is fitted to measured formation enthalpies.", "In our tests on fluorides of Cr and Co, the method favoured the metal's higher valence by about 0.2 eV per metal atom, which bears on the energy above the hull.", "A label such as Ba1 counts that element's sites, in the structure's order.", "The formation energy is relative to bcc Ba, Fe's fitted energy and F₂'s fitted energy.", "Our list of phases has no other structure of this formula, so none was compared.", "In our tests on five chlorides and bromides, the gap in r²SCAN with a U was up to 1.5 eV too narrow. We have tested no fluoride, whose gap may be several eV too narrow.", "r²SCAN+U can choose the wrong magnetic order, or give one to a crystal that really has none."], "caution": "Some of these results are doubtful; see the notes after them.", "values": {"formation_energy_eV_per_atom": -3.743, "energy_above_hull_meV_per_atom": 3, "band_gap_eV": 3.93, "gap_is_direct": false, "least_direct_gap_eV": 3.99, "density_g_per_cm3": 4.93, "volume_Å3_per_atom": 16.54, "magnetic_order": "ferromagnetic", "kind_of_order_is_decided_in_this_method": false, "net_moment_μB_per_formula_unit": 5.0, "dimensions_of_bonding": 3, "is_polar": false, "nearest_neighbours_Å": {"Fe–F": 1.9, "Ba–F": 2.49}, "neighbours": {"Ba1": "10 F at 2.63 to 3.10 Å", "Ba2": "9 F at 2.49 to 2.95 Å [2 more F at 3.62 Å]", "Ba3": "9 F at 2.63 to 3.03 Å", "Fe": "6 F (2 at 1.90, 2 at 1.94 and 2 at 1.97 Å) [FeF₆ octahedron, angles 87 to 96°]", "F1, F2 and F4": "1 Fe at 1.94 to 1.97 Å and 3 Ba at 2.70 to 3.03 Å", "F3": "4 Ba (1 at 2.49, 1 at 2.66 and 2 at 3.10 Å, the nearest two 115° apart)", "F5": "1 Fe at 1.90 Å and 2 Ba at 2.63 and 2.93 Å", "F6": "4 Ba at 2.63 to 2.74 Å"}, "shortest_distances_of_other_pairs_Å": {"Ba–Fe": 3.52}, "lowest_mixture_of_other_formulas": [{"formula": "BaFeF5", "space_group": "P2_1/c", "share_of_atoms": 0.538, "formation_energy_eV_per_atom": -3.359, "structure_is_from": "the Materials Project"}, {"formula": "BaF2", "space_group": "Fm-3m", "share_of_atoms": 0.462, "formation_energy_eV_per_atom": -4.197, "structure_is_from": "the Materials Project"}], "energy_above_that_mixture_meV_per_atom": 3}, "structure": {"cell": {"a": 10.196, "b": 5.63, "c": 14.982}, "sites": [["Ba", "4c", 0.0534, 0.25, 0.1001], ["Ba", "4c", 0.1713, 0.25, 0.5398], ["Ba", "4c", 0.2646, 0.25, 0.8224], ["Fe", "4c", 0.479, 0.25, 0.1707], ["F", "4c", 0.1508, 0.25, 0.2736], ["F", "4c", 0.3211, 0.25, 0.0985], ["F", "4c", 0.3485, 0.25, 0.6546], ["F", "8d", 0.0483, 0.004, 0.4098], ["F", "8d", 0.0771, 0.5097, 0.7513], ["F", "8d", 0.1469, 0.0023, 0.9579]], "relaxed_in": "r²SCAN+U (U = 2.5 eV on Fe)", "before_relaxation": {"source": "a guess, made by putting other elements into another crystal's structure, and relaxing or resizing it with learned potentials", "space_group": "Pnma", "cell": {"a": 10.248, "b": 5.688, "c": 15.046}, "sites": [["Ba", "4c", 0.0546, 0.25, 0.0996], ["Ba", "4c", 0.166, 0.25, 0.5357], ["Ba", "4c", 0.266, 0.25, 0.8208], ["Fe", "4c", 0.4748, 0.25, 0.1727], ["F", "4c", 0.1449, 0.25, 0.2717], ["F", "4c", 0.3192, 0.25, 0.1012], ["F", "4c", 0.3347, 0.25, 0.6525], ["F", "8d", 0.047, 0.0042, 0.4073], ["F", "8d", 0.0815, 0.5143, 0.754], ["F", "8d", 0.1474, 0.0006, 0.96]]}}, "notes_on_the_results": {"notes": ["Another state ties with parallel spins, which are shown by convention.", "The lowest orders that were compared lie within 1 meV per magnetic atom of each other, so in this method the crystal would order only below about 10 K, if at all, unless other pairs of spins couple more strongly.", "Through its 10 F, Ba1 shares faces with 2 Ba and 1 Fe, edges with 8 Ba, and corners with 2 Ba and 1 Fe. Through its 9 F, Ba2 shares faces with 2 Ba, edges with 6 Ba and 3 Fe, and corners with 3 Ba. Through its 9 F, Ba3 shares edges with 8 Ba and 2 Fe, and corners with 3 Ba and 2 Fe. Through its 6 F, Fe shares a face with 1 Ba, edges with 5 Ba, and corners with 3 Ba.", "The relaxed crystal is itself among the listed phases, one built by analogy with a form of Ba₃AlF₉.", "The magnetic order is undecided, since the lowest states are too close to rank with confidence.", "The gap depends on the order: in r²SCAN+U and on the same k-points, another state, with opposed spins and no net moment, has a gap that is 0.06 eV wider.", "Occupations of the d shells' natural orbitals, out of 1 for each spin, with U = 2.5 eV on Fe: Fe, majority 1.00 × 2, 0.99 × 3 and minority 0.21 × 2, 0.08 × 3.", "The band gap runs from the top of the valence bands at Γ in the majority spin to the bottom of the conduction bands at Γ in the other. The least direct gap within one spin lies at Γ."]}, "run_times": {"relaxation_and_ground_state": ["The learned potential PET-OMat, first guess at the structure, which DFT may not use (52 atoms): 13 s on 4 vCPUs (AMD EPYC).", "r²SCAN+U single point, 17 runs (spin-polarised): from 15 s (52 atoms, 12 k-points, light settings) to 81 s (104 atoms, 24 k-points) on 16 vCPUs (AMD EPYC), summing to 8.9 min.", "r²SCAN+U single point (52 atoms, 12 k-points, light settings): 26 s on 4 vCPUs (AMD EPYC).", "r²SCAN+U relaxation (52 atoms, 12 k-points, spin-polarised, 6 steps): 43 s on 16 vCPUs (AMD EPYC).", "r²SCAN+U single point with band energies, 2 runs (52 atoms, 48 k-points, spin-polarised): 67 s (bands at 16 k-points) and 91 s (bands at 39 k-points) on 16 vCPUs (AMD EPYC).", "Together these used 3.3 vCPU-hours."]}}